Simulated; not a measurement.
{"formula": "C14H16CuN6S2", "space_group": "Cmc2_1", "property": "Bader charges", "method": {"name": "r²SCAN+rVV10, with Bader's analysis of the density", "program": "our DFT code", "known_error": "In our tests on over 100 crystals, our DFT code's and VASP's mean charges of an element differed by 0.01 e in the median, and by about 0.3 e at most, in perchlorates, where our DFT code's match a calculation with all the electrons."}, "notes": ["Sites are numbered by element in the order of the structure's list, and are given only where an element's atoms differ by 0.05 e or more.", "A Bader charge is not an oxidation state: in a salt it's usually smaller, and in an alloy it also counts how the atoms share the space.", "Our own script averages the atoms' charges, and gives any maximum of the density on a bond between two like atoms of a non-metal or metalloid to those atoms.", "The remaining notes are on the crystal's structure and ground state.", "Without a U, the gap in r²SCAN+rVV10 of a compound with moments on an open d shell can be several times too narrow.", "r²SCAN+rVV10 can choose the wrong magnetic order, or give one to a crystal that really has none."], "caution": "The crystal's structure or ground state is in some doubt; see the notes after the results.", "structure": {"cell": {"a": 17.821, "b": 14.154, "c": 6.515}, "sites": [["Cu", "4a", 0, 0.1286, 0.0018], ["C", "4a", 0, 0.0816, 0.4944], ["C", "4a", 0, 0.3297, 0.8147], ["C", "8b", 0.12, 0.3597, 0.2045], ["C", "8b", 0.1449, 0.1603, 0.8036], ["C", "8b", 0.157, 0.0864, 0.1169], ["C", "8b", 0.2211, 0.1578, 0.7696], ["C", "8b", 0.2337, 0.083, 0.0989], ["C", "8b", 0.2314, 0.3826, 0.419], ["N", "4a", 0, -0.006, 0.0701], ["N", "4a", 0, 0.258, 0.9049], ["N", "8b", 0.1121, 0.1244, 0.9722], ["N", "8b", 0.1571, 0.3905, 0.3899], ["H", "8b", 0.0605, 0.3737, 0.2212], ["H", "8b", 0.1078, 0.1917, 0.6909], ["H", "8b", 0.1275, 0.2842, 0.1771], ["H", "8b", 0.1238, 0.413, 0.5064], ["H", "8b", 0.1289, 0.0577, 0.2508], ["H", "8b", 0.1404, 0.3988, 0.0702], ["H", "8b", 0.2329, 0.4482, 0.7204], ["H", "8b", 0.2432, 0.1868, 0.6283], ["S", "4a", 0, 0.186, 0.3944], ["S", "4a", 0, 0.4294, 0.6918]], "relaxed_in": "r²SCAN+rVV10", "starting_structure": "a measured one from the Crystallography Open Database"}, "values": {"mean_charges_e": {"Cu": 1.15, "C": 0.34, "N": -1.35, "H": 0.11, "S": 0.19}, "charges_of_unlike_sites_e": {"C1": 0.5, "C2": 0.54, "C3": 0.36, "C4": 0.51, "C5": 0.51, "C6": -0.03, "C7": -0.03, "C8": 0.53, "N1": -1.4, "N2": -1.43, "N3": -1.33, "N4": -1.31, "H1": 0.06, "H2": 0.11, "H3": 0.05, "H4": 0.45, "H5": 0.1, "H6": 0.02, "H7": 0.06, "H8": 0.07, "S1": 0.22, "S2": 0.16}, "mean_basin_volumes_Å3": {"Cu": 10.4, "C": 10.5, "N": 14.5, "H": 6.2, "S": 29.3}}, "ground_state": {"method": "r²SCAN+rVV10", "program": "our DFT code", "energy_above_hull_meV_per_atom": 197, "magnetic_order": "ferromagnetic", "kind_of_order_is_decided_in_this_method": false}, "notes_on_the_results": {"notes": ["The remaining notes are on the crystal's structure and ground state.", "The magnetic order is undecided, since the lowest states are too close to rank with confidence."]}, "run_times": {"this_property": ["Our DFT code, r²SCAN+rVV10 single point with Bader charges (78 atoms, 64 k-points, spin-polarised): 2.7 min on 16 vCPUs (AMD EPYC)."]}}